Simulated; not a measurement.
{"formula": "LuN", "space_group": "Fm-3m", "property": "Seebeck coefficient against doping and temperature", "of": {"carriers": "holes"}, "method": {"name": "Boltzmann equation at a constant relaxation time, on r²SCAN's bands with spin–orbit coupling", "program": "The DFT code and BoltzTraP2 26.3.1", "known_error": "In our tests on 18 doped crystals with gaps under 1 eV in r²SCAN, it missed 76 measured coefficients by 24 μV/K in the median, and nine in ten by under 100."}, "notes": ["BoltzTraP2 interpolated the bands from 182 k-points that symmetry leaves distinct, and misses further points near the edges by about 1 meV.", "The undoped values hang on the gap, and the coefficient above all on the assumption that electrons and holes have the same relaxation time.", "Each mass is that of one parabolic band with as many holes and the same conductivity or Seebeck coefficient. Those are of the holes alone, and count the undoped crystal's own among them.", "While one sign of carrier conducts, the coefficient depends on how the relaxation time changes with energy, and not on its length. The second set of values has scattering in proportion to the density of states, which in doped crystals missed measurements by more, nearly always falling short, and sometimes had the wrong sign.", "Doping only moves the Fermi level in the static crystal's bands, which is crude at 10²¹ per cm³. Phonon drag and polarons are left out, and whether the crystal can be so doped or so heated isn't calculated."], "caution": "Some of these results are doubtful; see the notes after them.", "values": {"net_doping_per_cm3": [1e+18, 1e+19, 1e+20, 1e+21], "seebeck_coefficient_microvolt_per_K": {"300 K": [82, 293, 129, 35], "600 K": [-99, 20, 194, 70], "900 K": [-85, -55, 160, 106]}, "seebeck_coefficient_with_scattering_by_density_of_states_microvolt_per_K": {"300 K": [-150, 223, 91, 15], "600 K": [-180, -134, 122, 32], "900 K": [-147, -140, 10, 49]}, "conductivity_over_relaxation_time_1e18_per_ohm_m_s": {"300 K": [0.14, 0.61, 5.9, 50], "600 K": [1.8, 1.7, 5.8, 49], "900 K": [5.4, 5.1, 6.8, 48]}, "undoped_seebeck_coefficient_microvolt_per_K": {"300 K": -171, "600 K": -111, "900 K": -88}, "undoped_seebeck_coefficient_with_scattering_by_density_of_states_microvolt_per_K": {"300 K": -284, "600 K": -183, "900 K": -148}, "undoped_conductivity_over_relaxation_time_1e18_per_ohm_m_s": {"300 K": 0.15, "600 K": 1.9, "900 K": 5.4}, "undoped_carriers_of_each_sign_per_cm3": {"300 K": 6.5e+17, "600 K": 9e+18, "900 K": 2.8e+19}, "fermi_level_below_the_valence_band_top_eV": {"300 K": [-0.08, -0.02, 0.07, 0.31], "600 K": [-0.11, -0.08, 0.03, 0.3], "900 K": [-0.12, -0.11, -0.01, 0.28]}, "conductivity_mass_in_electron_masses": {"300 K": [0.46, 0.47, 0.48, 0.56], "600 K": [0.49, 0.49, 0.5, 0.57], "900 K": [0.52, 0.52, 0.52, 0.59]}, "seebeck_mass_in_electron_masses": {"300 K": [1.0, 1.1, 1.1, 1.2], "600 K": [1.1, 1.1, 1.1, 1.2], "900 K": [1.1, 1.1, 1.1, 1.3]}, "highest_power_factor_over_relaxation_time_1e10_W_per_m_K2_s": {"300 K": 9.8, "600 K": 27, "900 K": 54}, "doping_at_that_power_factor_per_cm3": {"300 K": 1e+20, "600 K": 3e+20, "900 K": 1e+21}, "seebeck_coefficient_at_that_power_factor_microvolt_per_K": {"300 K": 129, "600 K": 124, "900 K": 106}, "gap_of_these_bands_eV": 0.16}, "structure": {"cell": {"a": 4.737}, "sites": [["Lu", "4a", 0, 0, 0], ["N", "4b", 0.5, 0.5, 0.5]], "relaxed_in": "r²SCAN", "starting_structure": "a measured one from the Crystallography Open Database"}, "ground_state": {"method": "r²SCAN", "program": "dft", "energy_above_hull_meV_per_atom": 0, "magnetic_order": "none"}, "notes_on_the_results": {"notes": ["The undoped crystal's own electrons and holes change the coefficient by 10 μV/K or more up to 10¹⁹ per cm³ at 300 K, up to 10²⁰ at 600 K and up to 10²⁰ at 900 K, and the second set's often at heavier doping and lower temperature too. Those values, of which some even have their sign reversed, hang on the gap, and on giving electrons and holes the same relaxation time. r²SCAN usually makes a gap too narrow.", "The bands have a gap of 0.16 eV, against a gap of 0.20 eV without spin–orbit coupling.", "Within 0.3 eV of their top, the valence bands have maxima at Γ (one valley, shared by 3 bands).", "The highest power factor is sought among the dopings of 10¹⁷ to 10²¹ per cm³ that give the coefficient the carriers' own sign, and leave the Fermi level within 0.5 eV of the gap. At 900 K it is still rising at one of those limits.", "The remaining notes are on the crystal's structure and ground state.", "In r²SCAN, a gap as narrow as this crystal's is often half the real one, or less."]}, "run_times": {"this_property": ["r²SCAN+SOC single point with band energies, 4 runs (2 atoms, 9×9×9 k-mesh): from 4 s (bands at 37 k-points) to 10 s (bands at 79 k-points) on 4 vCPUs (AMD EPYC), summing to 26 s.", "BoltzTraP2, band interpolation and Boltzmann transport (2 atoms, 4 bands, 182 irreducible k-points): 30 s on 4 vCPUs (AMD EPYC).", "BoltzTraP2, band interpolation and search for valleys (2 atoms, 4 bands, 182 irreducible k-points): 35 s on 4 vCPUs (AMD EPYC).", "Together these used 6.1 vCPU-minutes."]}}